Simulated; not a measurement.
{"formula": "RbGeSbTe3", "space_group": "P2_1/m", "property": "relaxed structure and formation energy", "method": {"name": "r²SCAN+rVV10", "program": "dft"}, "notes": ["A learned potential took the relaxation's first steps, and DFT finished it. No distortion of lower symmetry was looked for, except any that an order of spins or orbitals brings, so the crystal may be unstable against one.", "The values with spin–orbit coupling rest on a further run, with no atom moved. All the others leave it out.", "The hull is built from a list of measured and predicted phases of these elements, in the same method. Most of those were relaxed by a learned potential and then loosely by DFT, which in a few left the potential's cell as it was.", "A label such as Te1 counts that element's sites, in the structure's order.", "Our list of phases has no other structure of this formula, so none was compared.", "Without spin–orbit coupling, a narrow gap in r²SCAN+rVV10 of a compound of Sb, Te, Hg or Tl can be too wide as well as too narrow."], "values": {"formation_energy_eV_per_atom": -0.424, "energy_above_hull_meV_per_atom": 17, "cohesive_energy_eV_per_atom": 2.96, "band_gap_eV": 0.76, "gap_is_direct": false, "least_direct_gap_eV": 0.99, "density_g_per_cm3": 5.1, "volume_Å3_per_atom": 35.99, "magnetic_order": "none", "formation_energy_with_spin_orbit_eV_per_atom": -0.415, "band_gap_with_spin_orbit_eV": 0.69, "least_direct_gap_with_spin_orbit_eV": 0.94, "dimensions_of_bonding": 3, "is_polar": false, "nearest_neighbours_Å": {"Ge–Te": 2.68, "Sb–Te": 2.97, "Rb–Ge": 3.64}, "neighbours": {"Rb": "1 Ge at 3.64 Å, 7 Te at 3.67 to 3.78 Å and 2 Rb at 4.25 Å", "Ge": "3 Te (1 at 2.68 and 2 at 2.85 Å), 2 Ge at 2.94 Å and 1 Rb at 3.64 Å", "Sb": "6 Te at 2.97 to 3.11 Å [SbTe₆ octahedron]", "Te1": "1 Ge at 2.68 Å, 2 Sb at 3.06 Å and 2 Rb at 3.69 Å", "Te2": "3 Sb (1 at 2.97 and 2 at 3.04 Å) and 2 Rb at 3.67 Å", "Te3": "2 Ge at 2.85 Å, 1 Sb at 3.11 Å and 3 Rb (1 at 3.74 and 2 at 3.78 Å)"}, "lowest_mixture_of_other_formulas": [{"formula": "Rb3GeTe3", "space_group": "C2/c", "share_of_atoms": 0.389, "formation_energy_eV_per_atom": -0.963, "structure_is_by_analogy": true}, {"formula": "GeSb6Te10", "space_group": "R-3m", "share_of_atoms": 0.354, "formation_energy_eV_per_atom": -0.123, "structure_is_by_analogy": true}, {"formula": "GeSbTe3", "space_group": "R-3", "share_of_atoms": 0.208, "formation_energy_eV_per_atom": -0.108, "structure_is_by_analogy": true}, {"formula": "Ge", "share_of_atoms": 0.049}], "energy_above_that_mixture_meV_per_atom": 17}, "structure": {"cell": {"a": 9.251, "b": 4.246, "c": 11.818, "beta": 111.51}, "sites": [["Rb", "2e", 0.2361, 0.25, 0.2879], ["Ge", "2e", 0.1164, 0.25, 0.549], ["Sb", "2e", 0.6323, 0.25, 0.1569], ["Te", "2e", 0.1112, 0.25, 0.7743], ["Te", "2e", 0.6203, 0.25, 0.9021], ["Te", "2e", 0.6699, 0.25, 0.4297]], "relaxed_in": "r²SCAN+rVV10", "before_relaxation": {"source": "a calculated one from the Alexandria database", "space_group": "P2_1/m", "cell": {"a": 9.49, "b": 4.304, "c": 12.072, "beta": 111.88}, "sites": [["Rb", "2e", 0.2398, 0.25, 0.2894], ["Ge", "2e", 0.1152, 0.25, 0.5518], ["Sb", "2e", 0.6353, 0.25, 0.1557], ["Te", "2e", 0.1114, 0.25, 0.7756], ["Te", "2e", 0.6113, 0.25, 0.8997], ["Te", "2e", 0.6745, 0.25, 0.4251]]}}, "notes_on_the_results": {"notes": ["Through its 3 Te, Ge shares edges with 2 Sb, and corners with 2 Ge (Ge–Te–Ge 96°). Through its 6 Te, Sb shares edges with 2 Ge and 4 Sb. That count leaves out Rb.", "The formation energy is relative to bcc Rb, diamond Ge, rhombohedral Sb and trigonal Te.", "No moments survive from a start with parallel spins.", "The band gap is indirect, from a point near k = (0.5, 0.17, 0) to a point near k = (0.01, 0, −0.19). The least direct gap lies at Γ. Here k is in the reciprocal axes of the conventional cell."], "on_the_method": {"known_error": "On compounds with a large volume per atom in our tests, it missed measured formation enthalpies by 0.06 eV per atom and volumes by 1.7% on average. Its competing phases and elements may have used any of our builds. Put on one zero, their energies agreed within 0.13 meV per atom in nine of ten, but about one magnetic run in fifty ended in another state."}}, "run_times": {"relaxation_and_ground_state": ["The learned potential PET-MAD, first guess at the structure, which DFT may not use (12 atoms): 8 s on 4 vCPUs (AMD EPYC).", "r²SCAN+rVV10 single point, 2 runs (12 atoms): 23 s (30 k-points) and 30 s (24 k-points, spin-polarised) on 4 vCPUs (Intel Xeon).", "r²SCAN+rVV10 relaxation, 2 runs (12 atoms): 19 s (96 k-points, 2 steps) and 24 s (48 k-points, 8 steps) on 16 vCPUs (Intel Xeon).", "r²SCAN+rVV10 single point with band energies, 4 runs (12 atoms, 60 k-points): from 12 s (bands at 20 k-points) to 14 s (bands at 117 k-points) on 16 vCPUs (Intel Xeon), summing to 52 s.", "r²SCAN+rVV10+SOC single point with band energies (12 atoms, 30 k-points, bands at 16 k-points): 39 s on 16 vCPUs (Intel Xeon).", "Together these used 40 vCPU-minutes."]}}